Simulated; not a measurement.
{"formula": "KTcO4", "space_group": "I4_1/a", "property": "point defect", "of": {"defect": "O vacancy"}, "method": {"name": "r²SCAN supercell at one k-point, searched from several starting structures in PBEsol, corrected for its size, and set against HSE06's band edges", "program": "VASP 6.6.1, with our DFT code for the band edges and the permittivity, and pydefect 0.10.1 for the correction", "known_error": "Seven anion vacancies' levels were 0.6 eV from measured ones on average; formation energies were 0.5 eV off for Schottky and Frenkel pairs, nearly all in halides, and a like calculation of neutral oxygen vacancies was 0.8 eV off."}, "notes": ["Charges from +2 to 0 were calculated, in a supercell of 60 atoms whose images lie 10.9 Å apart. There, at one mean-value k-point, away from Γ, VASP relaxed six defect structures with PBEsol, and then, with r²SCAN, the best at each charge that the defect held. A relaxation stops, often at its first step in the second functional, once it is predicted to gain under 4 meV more in the first or 8 meV in the second, and that gain is counted. One that runs out of steps may have up to 50 meV left. The size correction (after Kumagai and Oba) uses a static permittivity of 4.8 to 5.6 by axis.", "The remaining notes are on the crystal's structure and ground state.", "The gap in r²SCAN is typically 20 to 30% too narrow, by our tests."], "caution": "Some of these results are doubtful; see the notes after them.", "structure": {"origin_choice": 2, "cell": {"a": 5.657, "c": 12.62}, "sites": [["K", "4a", 0, 0.25, 0.125], ["Tc", "4b", 0, 0.25, 0.625], ["O", "16f", 0.1198, 0.0314, 0.7024]], "relaxed_in": "r²SCAN", "starting_structure": "a calculated one from the Materials Project"}, "values": {"host_band_gap_eV": 4.77, "stable_charges": [2, 1, 0], "further_charges_may_be_stable": true, "transition_levels": [{"charges": "+2/+1", "above_valence_band_eV": 1.64, "below_conduction_band_eV": 3.13}, {"charges": "+1/0", "above_valence_band_eV": 2.95, "below_conduction_band_eV": 1.82}], "formation_energy_with_fermi_level_at_valence_band_top_eV": {"+2": -2.83, "+1": -1.19, "0": 1.75}, "formation_energy_with_fermi_level_in_mid_gap_eV": 1.19, "growth_for_these_energies": {"favours_the_defect": "most", "chemical_potentials_from_elements_at_0_K_eV": {"O": -2.03}, "in_equilibrium_with": ["solid K₃Tc₂O₈ (structure by analogy)", "solid TcO₂ from the Materials Project"]}, "opposite_growth": {"chemical_potentials_from_elements_at_0_K_eV": {"O": -1.1}, "in_equilibrium_with": ["O₂ gas at 1000 K and 1 bar"], "adds_to_formation_energy_eV": 0.93}, "unpaired_electrons": {"+2": 0, "+1": 1, "0": 0}, "capture_of_a_carrier": {"charge_before": 0, "captures": "hole", "zero_phonon_line_eV": 2.95, "relaxation_energy_eV": 1.12, "mean_phonon_energy_meV": 31, "huang_rhys_factor": null, "classical_barrier_to_nonradiative_capture_eV": 0.75, "emission_peak_if_radiative_eV": 1.83, "emission_width_at_300_K_eV": 0.6}}, "ground_state": {"method": "r²SCAN", "program": "our DFT code", "energy_above_hull_meV_per_atom": 0, "magnetic_order": "none"}, "notes_on_the_results": {"notes": ["Aligned by the mean electrostatic potential, HSE06's valence-band top lies 0.70 eV below r²SCAN's, and its conduction-band bottom 0.35 eV above r²SCAN's, whose gap is 3.72 eV with the supercell's settings. Unless it is said below, a deep level stays put while those edges move, so its depth changes by that edge's shift.", "At a charge of +2, one O atom nearby moves 1.3 Å, to lie between two empty sites, and then has 2 Tc at 1.80 to 2.01 Å, while 4 other O atoms move 0.7 to 1.2 Å. At a charge of +1, with one unpaired electron and 71% of the atoms' spin on one Tc, one O atom nearby moves 1.0 Å, to lie between two empty sites, and then has 1 Tc at 1.77 Å, while 4 other O atoms move 0.5 to 1.0 Å. At a charge of 0, its nearest Tc (at first 1.72 Å away) moves about 0.15 Å outwards.", "At a charge of 0 the defect can capture a hole from the valence-band top, which frees 2.95 eV. The atoms then move, by 10.5 amu^½ Å in mass-weighted distance, and give 1.12 eV to phonons, so the emission peaks at 1.83 eV. Of that relaxation, 0.31 eV is the correction for the cell's size, mostly for the ions' polarisation beyond it. The motion and its forces are only those within the cell. By the forces that set off that motion, the phonons' mean energy is 31 meV, and so the Huang–Rhys factor is 36. That makes the band 0.44 eV wide at half its height in the cold, and 0.60 eV at 300 K. The two states' parabolas cross 0.75 eV up, which is the classical barrier to capture without light. Any error in HSE06's gap passes into these energies. Stiff modes rule the phonons' mean energy, and far softer ones the atoms' motion, so that Huang–Rhys factor can't be trusted. The hole is taken from its band's edge, though by this method it first traps itself in this crystal, by 0.72 eV, which would lower the zero-phonon line by as much. In our tests in GaN, this method's emission peaks were 0.15 to 0.9 eV too low.", "No run was made at a negative charge, since the search stops where PBEsol shows no level of the defect's own for more electrons, so such a state isn't ruled out.", "O₂ is taken as no richer than at 1000 K and 1 bar, and all else is at 0 K. With the Fermi level less than 1.42 eV above the valence-band top its energy is below zero, so it would form until it had pushed the Fermi level back.", "Only the nearest neighbours are listed, so longer bonds may be left out. HSE06 often makes so wide a gap too narrow, by a few tenths of an eV or, in the widest, by over 2 eV, so levels may lie further from one edge or both than is given, and one just inside the true gap may be missed. The edges' error also passes into the formation energies of charged states, and of those with a shallow or localised carrier.", "The remaining notes are on the crystal's structure and ground state.", "Learned potentials relaxed some other structures of this formula and put them higher, and DFT didn't calculate them, so one may still be lower."]}, "run_times": {"this_property": ["Our DFT code, r²SCAN single point (12 atoms, 4×4×4 k-mesh): 7 s on 4 vCPUs (AMD EPYC).", "Our DFT code, HSE06 single point (12 atoms, 32 k-points): 39 s on 16 vCPUs (AMD EPYC).", "Our DFT code, r²SCAN single point with band energies (12 atoms, 5×5×5 k-mesh, bands at 4 k-points): 7 s on 4 vCPUs (AMD EPYC).", "Our DFT code, r²SCAN DFPT Γ-point phonons, permittivity and Born charges with their ground state (12 atoms, 4×4×4 k-mesh, further k-points of its own for the field's response): 20 s on 16 vCPUs (AMD EPYC).", "pydefect, finite-size charge corrections, 8 runs: 2 to 3 s each on 4 vCPUs, summing to 19 s.", "Its runs, timed or not, include those on the perfect crystal, and any on an element, but not those behind its hull of competing phases."]}}